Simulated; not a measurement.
{"formula": "CsLuSe2", "space_group": "R-3m", "property": "lattice thermal conductivity", "of": {"temperature_K": 600}, "method": {"name": "the phonons' Boltzmann equation with three-phonon, four-phonon and isotope scattering, and wave-like tunnelling between branches, on forces from r²SCAN+rVV10", "program": "The DFT code, phono3py 4.13 and FourPhonon 1.3, with our own scripts for the force constants", "known_error": "In our test of r²SCAN near 300 K on 44 crystals that are bonded in three dimensions, it lay typically 13% above single crystals' measured values and 50% above polycrystals', and one in ten was off by a factor of 2."}, "notes": ["The crystal is taken as perfectly ordered, and any mixing of its elements on one kind of site, as in a solid solution, would usually lower the conductivity, and greatly if their masses differ widely.", "The conductivity is a mean over directions, for the perfect lattice as it is at 0 K, whether or not that survives to this temperature.", "The force constants were fitted to the forces in 108 randomly displaced supercells, with Born charges found by perturbation theory with r²SCAN.", "The strongest bonds set the cubic forces' share, which says little of a loosely held atom.", "The carriers' medians are weighted by the heat that each mode carries, and that of the free path needn't be the product of the other two. These medians follow whichever modes still carry the heat, so more scattering can raise them.", "Branches are counted from the lowest at each wavevector.", "The phonons' mesh has 3,969 wavevectors, and a listed mode's share of the heat is that of all its equivalent wavevectors together. The modes nearest Γ also stand for the longer waves that the mesh misses, so their shares, and those of the lowest frequencies, depend on the mesh. The four-phonon rates are sampled at random, so the lifetime and share of a mode that is scattered mostly that way can be far off.", "Tunnelling between branches is in the conductivity, and is left out of the shares of the heat and of the medians.", "Wavevectors q are in the reciprocal axes of the conventional cell.", "The remaining notes are on the crystal's structure and ground state.", "The gap in r²SCAN+rVV10 is typically 20 to 30% too narrow, by our tests."], "caution": "Some of these results are doubtful; see the notes after them.", "values": {"conductivity_W_per_m_K": 1.4, "conductivity_by_axis_W_per_m_K": {"a": 1.5, "b": 1.5, "c": 1.1}, "isotopically_pure_conductivity_W_per_m_K": 1.4, "conductivity_in_100_nm_grains_W_per_m_K": 1.1, "conductivity_by_axis_within_one_100_nm_grain_W_per_m_K": {"a": 1.3, "b": 1.3, "c": 0.9}, "frequency_below_which_heat_is_carried_in_100_nm_grains_cm-1": {"50%": 49, "90%": 104}, "percent_of_heat_by_the_lowest_three_branches_in_100_nm_grains": 68, "lattice_thermal_diffusivity_mm2_per_s": 1.0, "isochoric_heat_capacity_MJ_per_m3_K": 1.34, "heat_carriers": {"median_free_path_nm": 8.7, "median_speed_km_per_s": 1.7, "median_lifetime_ps": 5.0, "percent_of_heat_capacity_that_carries_half_the_heat": 3.2}, "frequency_below_which_heat_is_carried_cm-1": {"50%": 44, "90%": 96}, "percent_of_heat_by_frequency_cm-1": {"0 to 20": 18, "20 to 40": 26, "40 to 60": 29, "60 to 80": 11, "80 to 100": 7, "100 to 120": 2, "120 to 140": 1, "140 to 160": 4, "over 160": 3}, "percent_of_heat_by_branch": {"1": 27, "2": 25, "3": 21, "4": 5, "5": 10, "6": 4, "7 to 12": 8}, "modes_that_carry_the_most_heat": [{"branch": 3, "at": "q = (1/21, 0, 0)", "equivalent_wavevectors": 6, "frequency_cm-1": 16, "speed_km_per_s": 3.6, "lifetime_ps": 29, "percent_of_heat": 2.7}, {"branch": 1, "at": "q = (0, 1/21, 1/3)", "equivalent_wavevectors": 6, "frequency_cm-1": 13, "speed_km_per_s": 2.2, "lifetime_ps": 68, "percent_of_heat": 2.2}, {"branch": 2, "at": "q = (1/21, 0, 1/3)", "equivalent_wavevectors": 6, "frequency_cm-1": 14, "speed_km_per_s": 2.2, "lifetime_ps": 57, "percent_of_heat": 1.8}, {"branch": 3, "at": "q = (0, 0, 1/3)", "equivalent_wavevectors": 2, "frequency_cm-1": 17, "speed_km_per_s": 3.7, "lifetime_ps": 46, "percent_of_heat": 1.7}, {"branch": 2, "at": "q = (1/21, 0, 0)", "equivalent_wavevectors": 6, "frequency_cm-1": 9, "speed_km_per_s": 2.2, "lifetime_ps": 46, "percent_of_heat": 1.6}, {"branch": 1, "at": "q = (1/21, 0, 1/3)", "equivalent_wavevectors": 6, "frequency_cm-1": 11, "speed_km_per_s": 1.6, "lifetime_ps": 68, "percent_of_heat": 1.2}, {"branch": 3, "at": "q = (0, 1/21, 1/3)", "equivalent_wavevectors": 6, "frequency_cm-1": 21, "speed_km_per_s": 3.4, "lifetime_ps": 16, "percent_of_heat": 1.2}, {"branch": 1, "at": "q = (1/21, 0, 0)", "equivalent_wavevectors": 6, "frequency_cm-1": 9, "speed_km_per_s": 2.1, "lifetime_ps": 31, "percent_of_heat": 1.0}], "heat_capacity_weighted_anharmonic_linewidth_percent_of_frequency": 3.2, "cubic_forces_at_classical_thermal_displacements_percent_of_harmonic": 29, "four_phonon_percent_of_heat_carrying_phonons_scattering": 19, "tunnelling_percent_of_conductivity": 6}, "structure": {"cell": {"a": 4.127, "c": 24.884}, "sites": [["Cs", "3a", 0, 0, 0], ["Lu", "3b", 0, 0, 0.5], ["Se", "6c", 0, 0, 0.2279]], "relaxed_in": "r²SCAN+rVV10", "starting_structure": "a calculated one from the Alexandria database"}, "ground_state": {"method": "r²SCAN+rVV10", "program": "dft", "energy_above_hull_meV_per_atom": 0, "magnetic_order": "none"}, "notes_on_the_results": {"notes": ["The conductivity would be 28% higher without four-phonon scattering, and 2% lower in the relaxation-time approximation.", "Our own correction for the longest sound waves, which phono3py's mesh samples poorly, gives 6% of the conductivity.", "The grains' walls are taken to scatter every phonon. The conductivity in grains includes 0.08 W/(m K) of tunnelling, which was calculated again with the walls' scattering added to the modes' widths. The values by axis within one grain include tunnelling.", "Tunnelling isn't calculated again for the mean values without four-phonon scattering and with one isotope of each element, but is held at 0.08 W/(m K).", "By the fitted force constants, the lowest optical mode at Γ is 56 cm⁻¹, moving the atoms mostly perpendicular to c, with 70% of its kinetic energy on Cs and 23% on Lu; and the lowest mode of the waves that double the cell, at q = (0, 0, 3/2), is 32 cm⁻¹, moving the atoms mostly perpendicular to c, with 60% of its kinetic energy on Lu and 40% on Se. Under 40 cm⁻¹ the fit can be off by tens of cm⁻¹, and can hide a weak instability. A mode can be low because its atoms are heavy, so these shares needn't show which atom is held most loosely.", "A separate calculation of its harmonic spectrum, by frozen waves, found no imaginary mode at its own wavevectors."]}, "run_times": {"this_property": ["Drawing of randomly displaced supercells: 1 s on 4 vCPUs (AMD EPYC).", "r²SCAN+rVV10 single point, 54 runs: from 7 s (32 atoms, 8 k-points) to 56 s (32 atoms, 24 k-points) on 16 vCPUs, summing to 15 min.", "r²SCAN+rVV10 single point, 58 runs: from 13 s (16 atoms, 2×2×2 k-mesh) to 39 s (24 atoms, 9 k-points) on 4 vCPUs (Intel Xeon), summing to 25 min.", "r²SCAN DFPT permittivity and Born charges with their ground state (4 atoms, 196 k-points, further k-points of its own for the field's response): 26 s on 4 vCPUs (Intel Xeon).", "phono3py and FourPhonon, phonon Boltzmann transport with three-phonon scattering and randomly sampled four-phonon processes, after a fit of force constants to given forces (4 atoms, 3,969 three-phonon q-points): 4.9 min on 16 vCPUs (AMD EPYC).", "Together these used 7.0 vCPU-hours."]}}